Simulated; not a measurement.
{"formula": "Ca3GaAs3", "space_group": "Pnma", "property": "effective masses", "method": {"name": "r²SCAN without spin–orbit coupling or phonons, as the bare bands' conductivity masses, averaged over each edge's carriers at 300 K", "program": "The DFT code and BoltzTraP2 26.3.1", "known_error": "In our tests against HSE06 with spin–orbit coupling, r²SCAN's mean masses were 8% off for the electrons of 12 semiconductors and 13% off for the holes of nine, which were mostly too light."}, "notes": ["A carrier's mass is the harmonic mean over directions.", "The distance to the next band is the least at one k-point, among the states within 0.1 eV of the edge."], "structure": {"cell": {"a": 12.216, "b": 4.192, "c": 13.42}, "sites": [["Ca", "4c", 0.0647, 0.25, 0.1084], ["Ca", "4c", 0.2733, 0.25, 0.2847], ["Ca", "4c", 0.3526, 0.25, 0.9991], ["Ga", "4c", 0.0625, 0.25, 0.7025], ["As", "4c", 0.0421, 0.25, 0.3506], ["As", "4c", 0.1057, 0.25, 0.8864], ["As", "4c", 0.2483, 0.25, 0.6225]], "relaxed_in": "r²SCAN", "starting_structure": "a calculated one from the Materials Project"}, "values": {"electron_mass_mₑ": 0.32, "electron_masses_by_direction_mₑ": {"along b": 0.14, "along a": 0.58, "along c": 2.6}, "electron_density_of_states_mass_mₑ": 0.79, "effective_density_of_conduction_states_at_300_K_per_cm3": 1.7e+19, "conduction_bottom_at": "Γ", "distance_to_the_next_conduction_band_eV": 0.0, "hole_mass_mₑ": 0.42, "hole_masses_by_direction_mₑ": {"along b": 0.2, "along c": 0.88, "along a": 1.0}, "hole_density_of_states_mass_mₑ": 0.55, "effective_density_of_valence_states_at_300_K_per_cm3": 1e+19, "valence_top_at": "Γ", "distance_to_the_next_valence_band_eV": 0.0}, "ground_state": {"method": "r²SCAN", "program": "dft", "energy_above_hull_meV_per_atom": 0, "magnetic_order": "none"}, "notes_on_the_results": {"notes": ["The remaining notes are on the crystal's structure and ground state.", "At its size, the gap in r²SCAN is typically 20 to 40% too narrow, by our tests, and can be under half the real one."]}, "run_times": {"this_property": ["r²SCAN single point with band energies, 6 runs (28 atoms, 40 k-points): from 27 s (bands at 24 k-points) to 89 s (bands at 320 k-points) on 16 vCPUs (AMD EPYC), summing to 6.2 min.", "BoltzTraP2, band interpolation and Boltzmann transport (28 atoms, 10 bands, 469 irreducible k-points): 11 s on 4 vCPUs (AMD EPYC).", "Together these used 1.7 vCPU-hours."]}}